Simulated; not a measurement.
{"formula": "BaMg5Si3", "space_group": "Cmcm", "property": "Seebeck coefficient against doping and temperature", "of": {"carriers": "electrons"}, "method": {"name": "Boltzmann equation at a constant relaxation time, on HSE06's bands with spin–orbit coupling, as our own script fitted them to its levels and r²SCAN's", "program": "The DFT code and BoltzTraP2 26.3.1", "known_error": "In our tests on five undoped semimetals at 300 K, it had the wrong sign in two, and missed the measured coefficients by 8 to 79 μV/K, while it gave another, Fe₂VAl, a false gap of about 1 eV. In later tests with the DFT code on ScAs and WSi₂, whose bands overlap by over 1 eV, it had the right signs, and missed their small coefficients by up to 7 μV/K. In our tests on 16 doped crystals with gaps under 1 eV in r²SCAN, it missed 66 measured coefficients by 20 μV/K in the median, and nine in ten by under 70. Our checks add no k-points between the lines that a note describes, so a value can occasionally be off by several times what they show, above all where many bands cross near an edge, as in a supercell."}, "notes": ["Each mass is that of one parabolic band with as many electrons and the same conductivity or Seebeck coefficient. Those are of the electrons alone, and count the undoped crystal's own among them.", "The values without an axis are for grains of all orientations side by side.", "While one sign of carrier conducts, the coefficient depends on how the relaxation time changes with energy, and not on its length. The second set of values has scattering in proportion to the density of states, which in doped crystals missed measurements by more, nearly always falling short, and sometimes had the wrong sign.", "The highest power factor is sought among the dopings of 10¹⁷ to 10²¹ per cm³ that give the coefficient the carriers' own sign, and leave the Fermi level within 0.5 eV of the gap.", "Doping only moves the Fermi level in the static crystal's bands, which is crude at 10²¹ per cm³. Phonon drag and polarons are left out, and whether the crystal can be so doped or so heated isn't calculated."], "caution": "Some of these results are doubtful; see the notes after them.", "values": {"net_doping_per_cm3": [1e+18, 1e+19, 1e+20, 1e+21], "seebeck_coefficient_microvolt_per_K": {"300 K": [-8, -185, -103, -27], "600 K": [-2, -47, -154, -56], "900 K": [-8, -24, -131, -82]}, "seebeck_coefficient_with_scattering_by_density_of_states_microvolt_per_K": {"300 K": [-8, -139, -67, 8], "600 K": [-12, -39, -100, 1], "900 K": [-19, -27, -80, -13]}, "seebeck_coefficient_by_axis_microvolt_per_K": {"a": {"300 K": [-224, -254, -114, -33], "600 K": [-158, -186, -180, -65], "900 K": [-127, -141, -190, -92]}, "b": {"300 K": [147, -93, -98, -14], "600 K": [120, 84, -122, -44], "900 K": [99, 87, -43, -70]}, "c": {"300 K": [-122, -204, -87, null], "600 K": [-63, -98, -138, -38], "900 K": [-33, -47, -124, -59]}}, "conductivity_over_relaxation_time_1e18_per_ohm_m_s": {"300 K": [0.65, 1.0, 8.7, 68], "600 K": [3.5, 3.6, 8.9, 65], "900 K": [8.1, 8.2, 11, 61]}, "conductivity_over_relaxation_time_by_axis_1e18_per_ohm_m_s": {"a": {"300 K": [0.52, 1.2, 13, 130], "600 K": [3.4, 3.8, 13, 120], "900 K": [9.0, 9.4, 16, 120]}, "b": {"300 K": [1.0, 1.1, 7.4, 45], "600 K": [5.3, 4.9, 7.7, 44], "900 K": [11, 11, 11, 42]}, "c": {"300 K": [0.41, 0.8, 6.1, 31], "600 K": [2.0, 2.1, 5.6, 29], "900 K": [4.2, 4.3, 6.2, 27]}}, "undoped_seebeck_coefficient_microvolt_per_K": {"300 K": 28, "600 K": 3, "900 K": -6}, "undoped_seebeck_coefficient_with_scattering_by_density_of_states_microvolt_per_K": {"300 K": 19, "600 K": -8, "900 K": -18}, "undoped_seebeck_coefficient_by_axis_microvolt_per_K": {"a": {"300 K": -204, "600 K": -154, "900 K": -126}, "b": {"300 K": 172, "600 K": 123, "900 K": 100}, "c": {"300 K": -94, "600 K": -58, "900 K": -31}}, "undoped_conductivity_over_relaxation_time_1e18_per_ohm_m_s": {"300 K": 0.65, "600 K": 3.5, "900 K": 8.1}, "undoped_conductivity_over_relaxation_time_by_axis_1e18_per_ohm_m_s": {"a": {"300 K": 0.48, "600 K": 3.3, "900 K": 9.0}, "b": {"300 K": 1.1, "600 K": 5.4, "900 K": 11}, "c": {"300 K": 0.39, "600 K": 1.9, "900 K": 4.2}}, "undoped_carriers_of_each_sign_per_cm3": {"300 K": 3.6e+18, "600 K": 2.1e+19, "900 K": 5.2e+19}, "fermi_level_above_the_conduction_band_bottom_eV": {"300 K": [-0.03, 0.0, 0.1, 0.4], "600 K": [-0.03, -0.02, 0.08, 0.38], "900 K": [-0.03, -0.02, 0.05, 0.36]}, "conductivity_mass_in_electron_masses": {"300 K": [0.35, 0.34, 0.32, 0.42], "600 K": [0.33, 0.33, 0.33, 0.43], "900 K": [0.35, 0.35, 0.36, 0.46]}, "seebeck_mass_in_electron_masses": {"300 K": [0.77, 0.77, 0.81, 0.89], "600 K": [0.81, 0.81, 0.82, 0.95], "900 K": [0.84, 0.84, 0.85, 0.96]}, "highest_power_factor_over_relaxation_time_1e10_W_per_m_K2_s": {"300 K": 9.3, "600 K": 26, "900 K": 45}, "doping_at_that_power_factor_per_cm3": {"300 K": 8e+19, "600 K": 3e+20, "900 K": 5e+20}, "seebeck_coefficient_at_that_power_factor_microvolt_per_K": {"300 K": -114, "600 K": -112, "900 K": -112}, "gap_of_these_bands_eV": 0.07}, "structure": {"cell": {"a": 4.404, "b": 14.418, "c": 13.126}, "sites": [["Ba", "4c", 0, 0.1613, 0.25], ["Mg", "4a", 0, 0, 0], ["Mg", "8f", 0, 0.1935, 0.563], ["Mg", "8f", 0, 0.4495, 0.1413], ["Si", "4c", 0, 0.9, 0.25], ["Si", "8f", 0, 0.3775, 0.549]], "relaxed_in": "r²SCAN", "starting_structure": "a calculated one from the Alexandria database"}, "ground_state": {"method": "r²SCAN", "program": "dft", "energy_above_hull_meV_per_atom": 37, "magnetic_order": "none"}, "notes_on_the_results": {"notes": ["The bands are r²SCAN's, corrected by a fit to HSE06's own levels at 36 k-points. Near the edges the fit misses a point that is left out of it by about 4 meV, on average.", "The bands have a gap of 0.07 eV, against an overlap of 0.02 eV in r²SCAN with spin–orbit coupling. A narrow gap or an overlap can change much with the method, and these results with it.", "The sums count the calculated bands' states within 1.2 eV of the band edges, with BoltzTraP2's limit on the Fermi function's argument (fd._FD_XMAX) set to 60. For the second set, our script finds the mean squared velocity at each energy in bins of 0.005 meV, on up to eight randomly shifted k-meshes.", "BoltzTraP2 interpolated the bands from 1,429 k-points that symmetry leaves distinct, and misses further points near the edges by about 2 meV. The crystal's lattice planes lie up to 13.1 Å apart, so each k-point near a band edge was put on a line of 16 across the zone, at right angles to those planes. As a check, the sums were repeated with lines of half as many, and with a Fourier series that is smoother from one line to the next, and on a coarser mesh of the interpolated bands, each time with other random shifts. That changes the given tables of Seebeck coefficients and conductivities by 5% or less, with a coefficient's size taken as at least 86 μV/K and at most 500. Any that it changes by over 5%, or doesn't give, is null, as is an axis's coefficient wherever its conductivity is. So is any mass or power factor that rests on one, or itself changes by over 10%, or whose best doping isn't settled.", "If the real crystal has a gap, even HSE06 may leave it too narrow or closed, since the structure was relaxed without one, which can move the bonds that set it.", "The undoped crystal's own electrons and holes change the coefficient by 10 μV/K or more up to 10¹⁹ per cm³ at 300 K, up to 10²⁰ at 600 K and up to 10²⁰ at 900 K, and the second set's often at heavier doping and lower temperature too. Those values hang on the gap, and on giving electrons and holes the same relaxation time.", "The undoped values hang on the gap, and the coefficient above all on the assumption that electrons and holes have the same relaxation time. At 600 K the two sets disagree even in its sign, so the bands alone don't settle it.", "The remaining notes are on the crystal's structure and ground state.", "The ground state's bands, in r²SCAN, touch or overlap only slightly, and that functional can close a real gap."]}, "run_times": {"this_property": ["r²SCAN+SOC single point with band energies, 10 runs (18 atoms, 180 k-points): from 37 s (bands at 79 k-points) to 96 s (bands at 59 k-points) on 16 vCPUs, summing to 11 min.", "Gaussian-process model of a hybrid's correction to the bands, 3 runs: 2 to 3 s each on 4 vCPUs (AMD EPYC), summing to 7 s.", "HSE06+SOC single point with band energies, 3 runs (18 atoms, 12 k-points, light settings): from 87 s to 1.8 min (both of those: bands at 9 k-points) on 32 vCPUs (Intel Xeon), summing to 4.8 min.", "r²SCAN+SOC single point with band energies, 10 runs (18 atoms, 180 k-points): from 2.1 min (bands at 94 k-points) to 5.1 min (bands at 95 k-points) on 16 vCPUs (Intel Xeon), summing to 32 min.", "BoltzTraP2, band interpolation and Boltzmann transport, 4 runs (18 atoms, 12 bands): from 19 s to 55 s (both of those: 1,429 irreducible k-points) on 4 vCPUs (Intel Xeon), summing to 2.0 min.", "Together these used 14 vCPU-hours."]}}